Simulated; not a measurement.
{"formula": "YNi4Cd", "space_group": "F-43m", "property": "relaxed structure and formation energy", "method": {"name": "r²SCAN", "program": "dft", "known_error": "On magnetic metals in our tests, it missed measured formation enthalpies by 0.08 eV per atom and volumes by 2% on average. Its competing phases and elements may have used one too. Put on one zero, their energies agreed within 0.13 meV per atom in nine of ten, but about one magnetic run in fifty ended in another state."}, "notes": ["A learned potential took the relaxation's first steps, and DFT finished it. No distortion of lower symmetry was looked for, except any that an order of spins or orbitals brings, so the crystal may be unstable against one.", "The hull is built from a list of measured and predicted phases of these elements, in the same method. Most of those were relaxed by a learned potential and then loosely by DFT, which in a few left the potential's cell as it was.", "In our tests the cohesive energies of 22 transition metals missed by 0.4 eV per atom on average, and a compound carries its elements' errors in proportion.", "The states at the Fermi level are averaged over about 0.1 eV.", "Our list of phases has no other structure of this formula, so none was compared."], "caution": "Some of these results are doubtful; see the notes after them.", "structure": {"cell": {"a": 6.97}, "sites": [["Y", "4a", 0, 0, 0], ["Ni", "16e", 0.6238, 0.6238, 0.6238], ["Cd", "4c", 0.25, 0.25, 0.25]], "relaxed_in": "r²SCAN", "before_relaxation": {"source": "a calculated one from the Open Quantum Materials Database", "space_group": "F-43m", "cell": {"a": 7.019}, "sites": [["Y", "4a", 0, 0, 0], ["Ni", "16e", 0.6241, 0.6241, 0.6241], ["Cd", "4c", 0.25, 0.25, 0.25]]}}, "values": {"formation_energy_eV_per_atom": -0.314, "energy_above_hull_meV_per_atom": 0, "cohesive_energy_eV_per_atom": 4.28, "band_gap_eV": 0.0, "states_at_fermi_level_per_eV_per_atom": 0.49, "unenhanced_sommerfeld_coefficient_mJ_per_K2_per_mol_of_atoms": 1.17, "density_g_per_cm3": 8.56, "volume_Å3_per_atom": 14.11, "magnetic_order": "ferromagnetic", "kind_of_order_is_decided_in_this_method": false, "net_moment_μB_per_formula_unit": 0.62, "dimensions_of_bonding": 3, "is_polar": false, "nearest_neighbours_Å": {"Ni–Ni": 2.44, "Ni–Cd": 2.89, "Y–Ni": 2.89}, "neighbours": {"Y": "12 Ni at 2.89 Å and 4 Cd at 3.02 Å", "Ni": "6 Ni (3 at 2.44 and 3 at 2.49 Å), 3 Cd at 2.89 Å and 3 Y at 2.89 Å [icosahedron]", "Cd": "12 Ni at 2.89 Å and 4 Y at 3.02 Å"}, "lowest_mixture_of_other_formulas": [{"formula": "YNi5", "space_group": "P6/mmm", "share_of_atoms": 0.8, "formation_energy_eV_per_atom": -0.292, "structure_is_from": "the Materials Project"}, {"formula": "YCd11", "space_group": "Pm-3m", "share_of_atoms": 0.1, "formation_energy_eV_per_atom": -0.139, "structure_is_by_analogy": true}, {"formula": "YCd3", "space_group": "Cmcm", "share_of_atoms": 0.1, "formation_energy_eV_per_atom": -0.329, "structure_is_from": "the Materials Project"}], "energy_above_that_mixture_meV_per_atom": -33}, "notes_on_the_results": {"notes": ["The formation energy is relative to hcp Y (ferromagnetic in r²SCAN, unlike the real metal; the moments lower it by about 40 meV per atom), ferromagnetic fcc Ni and hcp Cd.", "The relaxed crystal is itself among the listed phases, one built by analogy with a form of TbNi₄Cd.", "The magnetic order is undecided, since the lowest states are too close to rank with confidence. DFT often gives a metal weak moments that the real one lacks, so this one's may not be real."]}, "run_times": {"relaxation_and_ground_state": ["r²SCAN single point, 13 runs: from 6 s (6 atoms, 7×7×7 k-mesh, light settings) to 50 s (12 atoms, 256 k-points, spin-polarised, light settings) on 4 vCPUs (AMD EPYC), summing to 4.3 min.", "r²SCAN relaxation (6 atoms, 432 k-points, spin-polarised, 6 steps): 17 s on 4 vCPUs (AMD EPYC).", "r²SCAN single point with band energies (6 atoms, 1,024 k-points, bands at 96 k-points, spin-polarised): 31 s on 4 vCPUs (AMD EPYC).", "Together these used 20 vCPU-minutes."]}}